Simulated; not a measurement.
{"formula": "Tl2O", "space_group": "R-3m", "property": "Seebeck coefficient against doping and temperature", "of": {"carriers": "holes"}, "method": {"name": "Boltzmann equation at a constant relaxation time, on r²SCAN's bands with spin–orbit coupling and without rVV10", "program": "The DFT code and BoltzTraP2 26.3.1", "known_error": "In our tests on 18 doped crystals with gaps under 1 eV in r²SCAN, it missed 76 measured coefficients by 24 μV/K in the median, and nine in ten by under 100."}, "notes": ["BoltzTraP2 interpolated the bands from 718 k-points that symmetry leaves distinct, and misses further points near the edges by about 3 meV.", "Each mass is that of one parabolic band with as many holes and the same conductivity or Seebeck coefficient. Those are of the holes alone, and count the undoped crystal's own among them.", "The values without an axis are for grains of all orientations side by side.", "While one sign of carrier conducts, the coefficient depends on how the relaxation time changes with energy, and not on its length. The second set of values has scattering in proportion to the density of states, which in doped crystals missed measurements by more, nearly always falling short, and sometimes had the wrong sign.", "Doping only moves the Fermi level in the static crystal's bands, which is crude at 10²¹ per cm³. Phonon drag and polarons are left out, and whether the crystal can be so doped or so heated isn't calculated.", "The remaining notes are on the crystal's structure and ground state.", "With spin–orbit coupling a gap in r²SCAN+rVV10 is usually too narrow, so it needn't be nearer the real one than the gap without."], "caution": "Some of these results are doubtful; see the notes after them.", "structure": {"cell": {"a": 3.502, "c": 38.315}, "sites": [["Tl", "6c", 0, 0, 0.1225], ["Tl", "6c", 0, 0, 0.2897], ["O", "6c", 0, 0, 0.4165]], "relaxed_in": "r²SCAN+rVV10", "starting_structure": "a measured one from the Crystallography Open Database"}, "values": {"net_doping_per_cm3": [1e+18, 1e+19, 1e+20, 1e+21], "seebeck_coefficient_microvolt_per_K": {"300 K": [642, 445, 253, 87], "600 K": [641, 529, 333, 147], "900 K": [-99, 368, 375, 186]}, "seebeck_coefficient_with_scattering_by_density_of_states_microvolt_per_K": {"300 K": [571, 374, 188, 57], "600 K": [162, 469, 282, 108], "900 K": [-391, -161, 312, 148]}, "seebeck_coefficient_by_axis_microvolt_per_K": {"a": {"300 K": [624, 426, 236, 83], "600 K": [592, 517, 322, 140], "900 K": [-221, 271, 364, 179]}, "c": {"300 K": [670, 472, 276, 92], "600 K": [702, 543, 346, 155], "900 K": [200, 494, 386, 192]}}, "conductivity_over_relaxation_time_1e18_per_ohm_m_s": {"300 K": [0.077, 0.76, 7.4, 59], "600 K": [0.065, 0.6, 5.9, 52], "900 K": [0.51, 0.66, 5.0, 45]}, "conductivity_over_relaxation_time_by_axis_1e18_per_ohm_m_s": {"a": {"300 K": [0.07, 0.69, 6.5, 46], "600 K": [0.054, 0.48, 4.7, 39], "900 K": [0.54, 0.56, 3.8, 34]}, "c": {"300 K": [0.09, 0.9, 9.1, 86], "600 K": [0.087, 0.82, 8.2, 76], "900 K": [0.44, 0.85, 7.3, 68]}}, "undoped_seebeck_coefficient_microvolt_per_K": {"600 K": -228, "900 K": -168}, "undoped_seebeck_coefficient_with_scattering_by_density_of_states_microvolt_per_K": {"600 K": -579, "900 K": -394}, "undoped_seebeck_coefficient_by_axis_microvolt_per_K": {"a": {"600 K": -355, "900 K": -274}, "c": {"600 K": 106, "900 K": 122}}, "undoped_conductivity_over_relaxation_time_1e18_per_ohm_m_s": {"600 K": 0.032, "900 K": 0.54}, "undoped_conductivity_over_relaxation_time_by_axis_1e18_per_ohm_m_s": {"a": {"600 K": 0.035, "900 K": 0.59}, "c": {"600 K": 0.026, "900 K": 0.44}}, "undoped_carriers_of_each_sign_per_cm3": {"600 K": 1.6e+17, "900 K": 3.1e+18}, "fermi_level_below_the_valence_band_top_eV": {"300 K": [-0.13, -0.07, -0.01, 0.09], "600 K": [-0.32, -0.2, -0.08, 0.07], "900 K": [-0.43, -0.35, -0.17, 0.03]}, "conductivity_mass_in_electron_masses": {"300 K": [0.37, 0.37, 0.38, 0.47], "600 K": [0.47, 0.47, 0.48, 0.55], "900 K": [0.56, 0.56, 0.57, 0.62]}, "seebeck_mass_in_electron_masses": {"300 K": [3.2, 3.2, 3.2, 3.1], "600 K": [3.1, 3.1, 3.1, 3.0], "900 K": [2.9, 2.9, 2.9, 2.8]}, "highest_power_factor_over_relaxation_time_1e10_W_per_m_K2_s": {"300 K": 59, "600 K": 110, "900 K": 160}, "doping_at_that_power_factor_per_cm3": {"300 K": 3e+20, "600 K": 7e+20, "900 K": 1e+21}, "seebeck_coefficient_at_that_power_factor_microvolt_per_K": {"300 K": 160, "600 K": 170, "900 K": 186}, "gap_of_these_bands_eV": 0.72}, "ground_state": {"method": "r²SCAN+rVV10", "program": "dft", "energy_above_hull_meV_per_atom": 0, "magnetic_order": "none"}, "notes_on_the_results": {"notes": ["The undoped crystal's own electrons and holes change the coefficient by 10 μV/K or more up to 10¹⁸ per cm³ at 600 K and up to 10¹⁹ at 900 K, and the second set's often at heavier doping and lower temperature too. Those values, of which some even have their sign reversed, hang on the gap, and on giving electrons and holes the same relaxation time. r²SCAN usually makes a gap too narrow. HSE06 gives these bands a gap of 0.89 eV.", "The bands have a gap of 0.72 eV, against a gap of 0.83 eV without spin–orbit coupling.", "Within 0.3 eV of their top, the valence bands have maxima at a point near k = (0.04, 0.42, 0.95) (6 valleys) and at Γ (one valley, 0.04 eV lower). Here k is in the reciprocal axes of the conventional cell. Valleys with a barrier of under 15 meV between them count as one.", "The undoped values hang on the gap, and the coefficient above all on the assumption that electrons and holes have the same relaxation time. At 300 K the gap is too wide for the sums to give them.", "The highest power factor is sought among the dopings of 10¹⁷ to 10²¹ per cm³ that give the coefficient the carriers' own sign, and leave the Fermi level within 0.5 eV of the gap. At 900 K it is still rising at one of those limits.", "The remaining notes are on the crystal's structure and ground state.", "At its size, the gap in r²SCAN+rVV10 is typically 20 to 40% too narrow, by our tests, and can be under half the real one."]}, "run_times": {"this_property": ["r²SCAN single point, 2 runs (6 atoms): 4 s (100 k-points) and 6 s (289 k-points) on 4 vCPUs (AMD EPYC).", "r²SCAN single point with band energies, 4 runs (6 atoms, 196 k-points): from 7 s (bands at 54 k-points) to 10 s (bands at 112 k-points) on 4 vCPUs (AMD EPYC), summing to 33 s.", "r²SCAN+SOC single point with band energies, 4 runs (6 atoms, 128 k-points): from 5 s (bands at 33 k-points) to 19 s (bands at 259 k-points) on 16 vCPUs (AMD EPYC), summing to 57 s.", "BoltzTraP2, band interpolation and Boltzmann transport (6 atoms, 5 bands, 718 irreducible k-points): 23 s on 4 vCPUs (AMD EPYC).", "BoltzTraP2, band interpolation and search for valleys (6 atoms, 5 bands, 718 irreducible k-points): 26 s on 4 vCPUs (AMD EPYC).", "Together these used 21 vCPU-minutes."]}}